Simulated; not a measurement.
{"formula": "Lu3AlO6", "space_group": "R-3", "property": "electronic permittivity and Born charges", "method": {"name": "HSE06 perturbation theory, with the ions held, on the structure from r²SCAN", "program": "dft", "known_error": "In our tests of HSE06 on 19 crystals without moments, the electronic permittivity was typically 2% from the measured one, and at worst 35% too low."}, "notes": ["The indices and the reflectance, at normal incidence, hold well below the gap and above the vibrations, and the polarisability is by Clausius and Mossotti's relation. A single permittivity is a mean over directions, and the single index and the reflectance follow from the mean electronic permittivity. The principal indices are listed lowest first, and the birefringence is their spread.", "Tensors have x along a and y in the plane of a and b, and a Born tensor is that of the atom at its site's listed position, with a row for each direction of the field. An element's sites are numbered in the structure's order.", "The structure's stability wasn't tested in HSE06.", "The remaining notes are on the crystal's structure and ground state.", "The gap in r²SCAN is typically 20 to 30% too narrow, by our tests."], "values": {"electronic_permittivity": 3.53, "refractive_index": 1.88, "principal_refractive_indices": [1.868, 1.885, 1.885], "birefringence": 0.017, "reflectance_below_the_gap": 0.093, "electronic_polarisability_Å3_per_formula_unit": 13.5, "electronic_permittivity_tensor": [[3.55, 0, 0], [0, 3.55, 0], [0, 0, 3.49]], "born_charges_e": [{"site": "Lu", "mean": 3.51, "tensor": [[3.75, 0.1, 0.05], [0.09, 3.37, 0.09], [0.08, -0.14, 3.4]]}, {"site": "Al1", "mean": 3.07, "tensor": [[2.91, -0.03, 0], [0.03, 2.91, 0], [0, 0, 3.39]]}, {"site": "Al2", "mean": 3.17, "tensor": [[3.42, 0.11, 0], [-0.11, 3.42, 0], [0, 0, 2.66]]}, {"site": "O1", "mean": -2.29, "tensor": [[-2.52, 0.03, -0.07], [0.01, -2.55, 0.14], [-0.12, 0.18, -1.79]]}, {"site": "O2", "mean": -2.26, "tensor": [[-2.09, -0.13, -0.01], [-0.08, -2.07, 0.22], [0.06, 0.2, -2.61]]}]}, "structure": {"cell": {"a": 9.06, "c": 10.428}, "sites": [["Lu", "18f", 0.0418, 0.2679, 0.2034], ["Al", "3a", 0, 0, 0], ["Al", "3b", 0, 0, 0.5], ["O", "18f", 0.0274, 0.1818, 0.8888], ["O", "18f", 0.0272, 0.1975, 0.4028]], "relaxed_in": "r²SCAN", "starting_structure": "a calculated one from the Materials Project"}, "ground_state": {"method": "r²SCAN", "program": "dft", "energy_above_hull_meV_per_atom": 33, "magnetic_order": "none"}, "run_times": {"this_property": ["HSE06 single point (20 atoms, 3×3×3 k-mesh): 20 s on 16 vCPUs (AMD EPYC).", "HSE06 DFPT permittivity and Born charges with their ground state (20 atoms, 3×3×3 k-mesh): 6.8 min on 16 vCPUs (AMD EPYC).", "Together these used 1.9 vCPU-hours."]}}